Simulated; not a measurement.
{"formula": "Tm3Pd4Ge4", "space_group": "Immm", "property": "optical response and colour of a metal", "method": {"name": "r²SCAN", "program": "our DFT code", "known_error": "In our tests on 21 metals, its reflectance near 633 nm missed the measured one by 4 percentage points in the median, but by 19 to 28 in copper, TiN and AuAl₂, and in an earlier test by 38 in VN."}, "notes": ["The spectrum is that of independent particles, without local fields or spin–orbit coupling. The free electrons' damping isn't calculated, but taken as 0.1 eV. The transitions between bands are smeared by 0.1 eV, and their lifetimes, which would smooth peaks and dips, are left out.", "A reflectance is a flat surface's at normal incidence, and the colour is that of its mirror reflection in daylight. They and ε are means over polarisations. The film is free-standing and has that mean ε, and the sunlight is AM1.5G. The sphere is far smaller than the wavelength, and a value for a range is a mean over photon energy. The dip is the lowest clear local minimum from 390 to 750 nm, and its place is only rough.", "The 4f electrons of Tm are held in the core, so every transition from or to them is missing.", "The lowest plasmon is taken as the first energy at which ε₁ rises through zero with an ε₂ under 2, or under 5 if that zero is sharp. The strongest peak of energy loss can lie far higher. Over 8 eV ε₁ often grazes zero, so the plasmon can be many eV wide, and another zero could have counted. Its energy hasn't been tested against measurement.", "The remaining notes are on the crystal's structure and ground state.", "Tm is calculated as trivalent, with its 4f electrons held in the core, so their moment and levels are left out. Its PAW file is pslibrary's, regenerated with an added f projector that was set by agreement with VASP."], "structure": {"cell": {"a": 4.115, "b": 7.029, "c": 13.781}, "sites": [["Tm", "2a", 0, 0, 0], ["Tm", "4j", 0.5, 0, 0.3739], ["Pd", "8l", 0, 0.2986, 0.3246], ["Ge", "4h", 0, 0.1875, 0.5], ["Ge", "4i", 0, 0, 0.2182]], "relaxed_in": "r²SCAN", "starting_structure": "a measured one from the Crystallography Open Database"}, "values": {"unscreened_plasma_energy_of_free_electrons_eV": 3.13, "least_unscreened_plasma_energy_over_polarisations_eV": 2.59, "polarisation_of_plasmon_and_onset": "along a", "lowest_plasmon_eV": 15.75, "interband_onset_eV": null, "reflectance_percent": {"450 nm": 44, "550 nm": 47, "633 nm": 45, "650 nm": 45}, "permittivity_at_633_nm": {"ε1": 7.0, "ε2": 16}, "dip_in_reflectance": {"wavelength_nm": 480, "reflectance_percent": 43}, "interband_ε2": {"0.5 eV": 29, "0.75 eV": 25, "1 eV": 16, "1.25 eV": 19, "1.5 eV": 19, "2 eV": 16, "3 eV": 16, "5 eV": 7.5}, "colour_CIELAB": {"L*": 73, "a*": 0, "b*": 1, "C*": 1}, "sunlight_absorbed_by_an_opaque_piece_percent": 52, "daylight_through_a_10_nm_film_percent": 28, "width_of_hyperbolic_range_eV": 0.0, "absorption_of_a_small_sphere_in_water_um2_per_um3": {"400 to 700 nm": 13, "700 to 1350 nm": 6.0}, "mean_interband_ε2_from_800_to_2500_nm": 21}, "ground_state": {"method": "r²SCAN", "program": "our DFT code", "energy_above_hull_meV_per_atom": 0, "magnetic_order_without_4f_moments": "none"}, "notes_on_the_results": {"notes": ["The free electrons' plasma energy is 3.13 eV (3.7 along a, 2.6 along b and 3.1 along c). The plasmon is given for light polarised along a, where the crystal conducts best. That polarisation's ε₁ first rises through zero at 0.99 eV, but with an ε₂ of 17 that is too damped to count as a plasmon. The lowest zero that is sharp, or has little loss, is the plasmon at 15.75 eV.", "For light polarised along a, the ε₂ of the transitions between bands is already over 1 at 0.3 eV, the lowest energy that is looked at, so no onset is given. A clear window, in which it stays under 1 just above the plasmon, is looked for only where the plasmon lies under 5 eV.", "At 633 nm, depending on the polarisation, it reflects 45% along a, 48% along b and 44% along c, a contrast of 4 points.", "The absorption of a small sphere of it in water has no strong, clear peak between 0.5 and 5 eV, but rises to 59 μm² per μm³ by 5 eV. The sphere's plasmon needs ε₁ near −3.5 and a small ε₂.", "From 4.31 eV to 6.27 eV, ε₁ is negative for one polarisation and positive for another, and that is the widest of several such stretches. But to count as hyperbolic it has to be larger in size than ε₂ in both, and no such range is 0.05 eV wide. Within that stretch it comes nearest at 4.68 eV, where ε is 1.1 + 7.6i along a, −0.48 + 7.7i along b and −1.7 + 8.7i along c."]}, "run_times": {"this_property": ["Our DFT code, r²SCAN single point with independent-particle optics (11 atoms, 288 k-points, 94 empty bands): 37 min on 4 vCPUs (AMD EPYC)."]}}